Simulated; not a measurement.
{"formula": "Ca3UO6", "space_group": "R-3", "property": "refractive index and optical absorption", "method": {"name": "r²SCAN with spin–orbit coupling, by independent particles, with the shift that would give HSE06's gap without the coupling, and without excitons, local fields or phonons", "program": "dft", "known_error": "In our tests it missed 15 measured gaps of compounds of Tl, Pb or Bi by 0.4 eV on average, mostly too low, and eight refractive indices were 4% too high."}, "notes": ["Each transition is smeared by 0.1 eV, which limits how well an onset is placed.", "The remaining notes are on the crystal's structure and ground state.", "Where empty 5f levels set the gap, that in r²SCAN can be far narrower than a hybrid functional's, and we haven't tested it against measurement.", "With spin–orbit coupling a gap in r²SCAN is usually too narrow, so it needn't be nearer the real one than the gap without."], "caution": "Some of these results are doubtful; see the notes after them.", "structure": {"cell": {"a": 9.623, "c": 11.394}, "sites": [["Ca", "18f", 0.0385, 0.2673, 0.2109], ["U", "3a", 0, 0, 0], ["U", "3b", 0, 0, 0.5], ["O", "18f", 0.0261, 0.181, 0.8862], ["O", "18f", 0.0296, 0.1994, 0.4057]], "relaxed_in": "r²SCAN", "starting_structure": "a calculated one from the Materials Project"}, "values": {"refractive_index_at_long_wavelengths": 1.87, "electronic_permittivity": 3.48, "refractive_index_at_589_nm": 1.9, "refractive_index_at_589_nm_by_polarisation": {"across c": 1.91, "along c": 1.89}, "birefringence_at_long_wavelengths": 0.016, "birefringence_at_589_nm": 0.018, "abbe_number": 34, "onset_of_direct_absorption_at_1_per_μm_eV": 4.51, "onset_above_band_gap_eV": 0.71, "onset_of_direct_absorption_at_10_per_μm_eV": 5.51, "direct_absorption_at_589_nm_per_μm": 0, "efficiency_of_an_ideal_solar_cell_0.5_μm_thick_by_direct_absorption_percent": 0.1}, "ground_state": {"method": "r²SCAN", "program": "dft", "energy_above_hull_meV_per_atom": 0, "magnetic_order": "none"}, "notes_on_the_results": {"notes": ["Every transition is moved up by 1.65 eV, which without the coupling would make the least direct gap 4.16 eV, as in HSE06. The coupling narrows r²SCAN's least direct gap by 0.36 eV, to 2.16 eV, which the shift makes 3.80 eV. It narrows r²SCAN's band gap by 0.36 eV, and the same change turns the 4.16 eV in HSE06 into 3.80 eV.", "Direct absorption that is under 1 per μm, but can still matter in a thick piece, begins at the least direct gap of 3.80 eV.", "Some polarisation reaches 1 per μm at 4.26 eV, and at 4.54 eV all of them do, a spread of 0.28 eV. By axis, it is first reached at 4.26 eV across c and 4.54 eV along c. In between, the strongest absorption falls back to 0.82 per μm, at 4.44 eV.", "Up to 11 eV, the mean ε₂, smoothed, has peaks of 3.2 at 5.8 eV, 4.4 at 8.1 eV and 4.1 at 9.4 eV.", "Without the coupling, by the same functional and shift, absorption would reach 1 per μm at 4.92 eV, which is 0.76 eV above its band gap of 4.16 eV; the spread between polarisations would be 0.14 eV; the index at 589 nm would be 1.91; the Abbe number would be 34.3; a film's efficiency would be 0.0%.", "With an empty 5f shell, the real absorption can begin far under HSE06's gap. UO₃'s begins about 1 eV under it (Wei et al., Chem. Sci. 16, 6744, 2025), and uranyl salts absorb from 2.5 eV (Skrodzki et al., Sci. Rep. 8, 11629, 2018), though our HSE06 gives UO₂F₂ a gap of 5.0 eV. r²SCAN misplaces the f levels of uranium, so the transitions from or to them are unreliable."]}, "run_times": {"this_property": ["r²SCAN single point (20 atoms, 32 k-points): 8 s on 4 vCPUs (AMD EPYC).", "HSE06 single point (20 atoms, 32 k-points): 26 s on 16 vCPUs (AMD EPYC).", "r²SCAN+SOC single point with band energies (20 atoms, 32 k-points, with a search for the band edges over many further k-points): 1.8 min on 16 vCPUs (AMD EPYC).", "r²SCAN+SOC single point with independent-particle optics (20 atoms, 54 k-points, 1,458-point k-mesh for the optics, 236 empty bands): 29 min on 32 vCPUs (AMD EPYC).", "r²SCAN single point with independent-particle optics (20 atoms, 54 k-points, 1,458-point k-mesh for the optics, 118 empty bands): 2.8 min on 16 vCPUs (AMD EPYC).", "r²SCAN single point with independent-particle optics (20 atoms, 54 k-points, 118 empty bands): 7.0 min on 4 vCPUs (AMD EPYC).", "Together these used 17 vCPU-hours."]}}